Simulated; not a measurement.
{"formula": "Zr10NiSnSb4", "space_group": "I422", "property": "orbital make-up of the electronic states", "method": {"name": "r²SCAN, with Löwdin's projections of the states", "program": "our DFT code", "known_error": "In our tests on 61 crystals, our DFT code and VASP agreed within 0.05 eV on a centre and 1 point on a share nine times in ten, but another choice of orbitals often changes a share by 10 to 60% of itself, and typically moves a centre by 0.1 eV, or by 0.3 for an early metal's d and 0.7 for a metal's p."}, "notes": ["Our DFT code projects the states on free atoms' orbitals, made orthogonal by Löwdin's method, and our own script averages over energy, so counts and shares are approximate.", "A shell's centre is the mean energy of the middle 80% of its filled states, over all its element's atoms, and its marks are the means around their 10% and 90% points. Its count includes its share of the bonds, so a formally empty shell has one too.", "Energies are from the Fermi level, and states are counted down to −12 eV, or −17 for Zr 4d, Sn 5s, Sn 5p, Sb 5s and Sb 5p. A shell may have gaps between its marks, so its centre is a mean and needn't be a level. Weight in a distant band can pull a mark far out, and the centre too.", "Densities of states are of both spins, and are converged to about 5%, except beside narrow peaks and in dips. Those at the Fermi level are averaged over about 0.1 eV, so beside a steep edge they take in its tail.", "The rest of the states lies in shells that aren't named, such as most elements' outer s, or in no orbital, as between the atoms. Most metals' empty p shells aren't projected on, so their neighbours' counts and shares take in part of that weight.", "These states are calculated without spin–orbit coupling, which would split Sb 5p and Sn 5p."], "caution": "The crystal's structure or ground state is in some doubt; see the notes after the results.", "structure": {"cell": {"a": 11.153, "c": 5.545}, "sites": [["Zr", "4c", 0, 0.5, 0], ["Zr", "16k", 0.0769, 0.2156, 0.2423], ["Ni", "2a", 0, 0, 0], ["Sn", "2b", 0, 0, 0.5], ["Sb", "8j", 0.1632, 0.6632, 0.25]], "relaxed_in": "r²SCAN", "starting_structure": "a calculated one from the Materials Project"}, "values": {"filled_shells": {"Zr 4d": {"electrons_per_atom": 3.2, "centre_eV": -1.67, "lower_mark_eV": -5.0, "upper_mark_eV": -0.3}, "Ni 3d": {"electrons_per_atom": 8.7, "centre_eV": -1.91, "lower_mark_eV": -2.7, "upper_mark_eV": -0.7}, "Sn 5s": {"electrons_per_atom": 1.3, "centre_eV": -8.28, "lower_mark_eV": -8.5, "upper_mark_eV": -5.7}, "Sn 5p": {"electrons_per_atom": 3.0, "centre_eV": -3.01, "lower_mark_eV": -4.9, "upper_mark_eV": -1.4}, "Sb 5s": {"electrons_per_atom": 1.5, "centre_eV": -10.22, "lower_mark_eV": -10.8, "upper_mark_eV": -8.5}, "Sb 5p": {"electrons_per_atom": 3.6, "centre_eV": -3.63, "lower_mark_eV": -5.0, "upper_mark_eV": -2.0}}, "states_at_the_fermi_level_per_eV_per_atom": 0.68, "mean_states_per_eV_per_atom_in_ranges_from_the_fermi_level": {"−1.5 to 0 eV": 0.99, "−0.3 to 0 eV": 0.84, "0 to 0.3 eV": 0.58, "0 to 1.5 eV": 0.65}, "shares_at_the_fermi_level_percent": {"Zr 4d": 79, "Ni 3d": 7, "Sb 5p": 3, "Sn 5p": 2, "the rest": 9}, "states_at_the_fermi_level_per_eV_per_atom_of_its_element": {"Zr 4d": 0.86, "Ni 3d": 0.79, "Sn 5s": 0.012, "Sn 5p": 0.18, "Sb 5s": 0.009, "Sb 5p": 0.078}}, "ground_state": {"method": "r²SCAN", "program": "our DFT code", "energy_above_hull_meV_per_atom": 21, "magnetic_order": "antiferromagnetic", "kind_of_order_is_decided_in_this_method": false}, "notes_on_the_results": {"notes": ["Within 1.5 eV of the Fermi level the density of states, per eV and atom and averaged over about 0.1 eV, is highest (1.41) at −0.50 eV. It stays above half of that from −1.38 to −0.08 eV. Within 1.5 eV of the Fermi level it is lowest (0.35) at the lower end of that range.", "The remaining notes are on the crystal's structure and ground state.", "The magnetic order is undecided, since the lowest states are too close to rank with confidence. Only some starts reach its moments, and DFT often gives such a metal moments that the real one lacks, so this one's may not be real."]}, "run_times": {"this_property": ["Our DFT code, r²SCAN single point with density of states (32 atoms, 100 k-points, 567-point k-mesh for the density of states, spin-polarised): 19 min on 16 vCPUs (AMD EPYC)."]}}